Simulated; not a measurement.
{"formula": "CsSCN", "space_group": "Pnma", "property": "the thermal expansion, the Grüneisen parameter, and the volume and bulk modulus when warm", "method": {"name": "quasi-harmonic phonons, starting from the crystal as relaxed in r²SCAN+rVV10", "program": "The DFT code; the learned potential PET-OMAD; the learned potential PET-MAD; the learned potential PET-OMat", "settings": {"functional": "PBEsol", "axes": false}, "run_in": "PBEsol", "by_quantity": ["bulk modulus: PBEsol, Reuss's bound at 300 K, on the crystal relaxed again in that", "Grüneisen parameter: PBEsol, quasi-harmonic to first order, at 300 K, on the crystal relaxed again in that", "heat capacity: PBEsol, quasi-harmonic to first order, at constant pressure, with the electrons' part, if any, at 300 K, on the crystal relaxed again in that", "linear thermal expansion: PBEsol, quasi-harmonic to first order, at 300 K, on the crystal relaxed again in that; a mean over directions"], "in_general": "Phonons at a few wavevectors are calculated with the crystal pulled and pushed, after relaxing it in the chosen functional. Grüneisen's relation gives the expansion, at the volume of 0 K. Further anharmonicity and magnetic disorder are left out. For 50 simple crystals at 300 K, PBEsol and r²SCAN were typically 5–10% off measurement, and one time in ten a quarter off (Adachi, 2009; Corruccini and Gniewek, 1961; others). The DFT code gives the forces and stresses. Our own scripts take the compliance and the phonons by finite differences, and sum over the modes. Learned potentials, on structures that they relaxed, usually guide the choice of wavevectors and swelling.", "caveats": ["Learned potentials only chose its wavevectors and screened its stability.", "This first-order formula was chosen here over the full quasi-harmonic one because it matched measured expansions better, and this crystal may have been among those compared."]}, "caution": "Some of these results are doubtful; see the notes after them.", "structure": {"cell": {"a": 7.885, "b": 6.186, "c": 8.346}, "sites": [["Cs", "4c", 0.1768, 0.25, 0.1094], ["C", "4c", 0.1697, 0.25, 0.5605], ["N", "4c", 0.2845, 0.25, 0.4698], ["S", "4c", 0.0153, 0.25, 0.6906]], "relaxed_in": "r²SCAN+rVV10", "starting_structure": "a calculated one from the Materials Project"}, "values": {"mean_linear_thermal_expansion_at_300_K_by_PBEsol_in_10⁻⁶/K": 64.3, "mean_linear_thermal_expansion_from_300_to_1000_K_by_PBEsol_in_10⁻⁶/K": null, "mean_Grüneisen_parameter_at_300_K_by_PBEsol": 1.75, "thermal_pressure_coefficient_at_300_K_by_PBEsol_in_MPa/K": 2.22, "Reuss_bulk_modulus_at_300_K_by_PBEsol_in_GPa": "7.8 (and 12.4 at 0 K without vibrations)", "heat_capacity_at_constant_pressure_at_300_K_by_PBEsol_in_J/(K·mol_of_atoms)": 21.9, "volume_at_300_K_with_vibrations_by_PBEsol_in_Å³_per_atom": "27.24 (and 25.65 without them)", "mean_linear_thermal_expansion_at_300_K_in_the_full_quasi-harmonic_approximation_by_PBEsol_in_10⁻⁶/K": null, "share_of_the_positive_part_of_the_expansion_at_300_K_that_modes_with_a_negative_Grüneisen_parameter_cancel_by_PBEsol_in_%": 0}, "notes_on_the_results": {"notes": ["Thermal expansion, quasi-harmonic to first order, in the DFT code with PBEsol, after relaxing the crystal again in that method, to 25.65 Å³ per atom. The phonons are frozen waves at 2 special wavevectors, in supercells of up to 32 atoms, with the crystal pulled and pushed by up to 0.8%. The wavevectors were chosen by the learned potentials PET-OMAD and PET-MAD, which give 54.8 and 51.9 × 10⁻⁶/K for the mean coefficient, on structures that the potentials relaxed and DFT didn't. In our tests such a set typically missed a denser one's mean coefficient by 1%, and one time in ten by 4%.", "At 300 K the mean linear coefficient is 64.3 × 10⁻⁶/K. The mean coefficient is 57.8 at 100 K and 63.1 at 200 K. By 400 K its mean length has changed by over 1.7%, beyond which this first-order theory isn't trusted. At face value, and if the crystal stays solid, it gives 64.8 at 400 K, 65.1 at 500 K, 65.3 at 700 K, 65.5 at 1000 K, 65.5 at 1300 K and an average of 65.2 from 300 to 1000 K, which isn't counted as a result. The modes and the stiffness are kept as at 0 K, so a real crystal's coefficient usually rises further when hot.", "At 300 K the coefficient is the mean Grüneisen parameter, 1.75, times the heat capacity, 1.27 J/(K cm³), over three times the bulk modulus, 11.5 GPa by Reuss's bound, all at the volume that zero-point motion gives at 0 K. The first two multiply to the thermal pressure coefficient, by which the pressure rises at fixed volume: 2.22 MPa/K. The full quasi-harmonic approximation, which lets the crystal soften as it swells, runs away by 300 K. Here the full approximation takes each frequency as a straight line in the strain. In our test on seven cubic crystals, a fifth to a third of its rise over the first-order value came from that simplification.", "The lowest third of the modes, at 46 cm⁻¹ on average and with 63% of their kinetic energy on Cs, have a Grüneisen parameter of 2.14, and add 32.9 × 10⁻⁶/K to the mean coefficient. For the middle third (107 cm⁻¹, 42% on N) those are 2.06 and 31.1, and for the highest (947 cm⁻¹, 57% on C) 0.05 and 0.3. In our test, a finer set of wavevectors typically moved such a parameter by under 0.1, but by up to 0.4, and a frequency by up to 6%. No mode at these wavevectors has a negative Grüneisen parameter.", "Zero-point motion changes the static crystal's volume by +1.18%, and warming to 300 K by a further +4.97%, which makes 27.24 Å³ per atom. That takes the bulk modulus from the static crystal's 12.4 GPa to 7.8. The heat capacity at 300 K is 19.9 J/(K·mol of atoms) at constant volume, and 21.9 at constant pressure.", "The calculated modes' frequencies follow, in cm⁻¹ at the volume of 0 K, with each one's Grüneisen parameter under an even pressure in brackets. At q = (0, 0, 1/2), which stands for 50.0% of the zone: 2 × 16 (2.13), 2 × 30 (1.86), 2 × 35 (1.88), 2 × 41 (1.29), 2 × 46 (1.64), 2 × 51 (1.55), 2 × 63 (2.87), 2 × 68 (2.87), 2 × 79 (1.96), 2 × 80 (2.42), 2 × 87 (2.00), 2 × 95 (1.50), 2 × 116 (2.38), 2 × 120 (2.26), 2 × 126 (2.40), 2 × 150 (1.89), 2 × 474 (0.02), 2 × 476 (0.03), 2 × 485 (0.05), 2 × 486 (0.06), 2 × 781 (0.08), 2 × 783 (0.09), 2 × 2039 (0.02), 2 × 2054 (0.04). At q = (0, 1/2, 1/2), which stands for 50.0% of the zone: 2 × 33 (2.68), 2 × 34 (1.90), 2 × 39 (1.35), 2 × 41 (2.15), 2 × 51 (2.60), 2 × 60 (2.15), 2 × 65 (2.58), 2 × 66 (2.82), 2 × 80 (1.84), 2 × 81 (2.35), 2 × 85 (1.67), 2 × 87 (2.02), 2 × 119 (2.00), 2 × 124 (2.35), 2 × 130 (2.03), 2 × 145 (1.90), 2 × 474 (0.02), 2 × 475 (0.03), 2 × 484 (0.06), 2 × 487 (0.06), 2 × 781 (0.08), 2 × 783 (0.09), 2 × 2041 (0.03), 2 × 2043 (0.03). Here q is in the reciprocal axes of the conventional cell.", "In DFT the crystal is stable at the wavevectors that were calculated, near the volume that zero-point motion gives it, and hasn't been tested elsewhere. It is stable throughout the zone in the learned potentials PET-OMAD, PET-MAD and PET-OMat, on structures that the potentials relaxed and DFT didn't. Left out are defects, melting and other changes of phase, and any anharmonicity beyond the modes' shift with strain."], "on_the_method": {"caveats": ["The wavevectors were chosen by the learned potentials PET-OMAD and PET-MAD, which give 54.8 and 51.9 × 10⁻⁶/K for the mean coefficient, on structures that the potentials relaxed and DFT didn't. In our tests such a set typically missed a denser one's mean coefficient by 1%, and one time in ten by 4%.", "The full quasi-harmonic approximation, which lets the crystal soften as it swells, runs away by 300 K. Here the full approximation takes each frequency as a straight line in the strain. In our test on seven cubic crystals, a fifth to a third of its rise over the first-order value came from that simplification.", "For the middle third (107 cm⁻¹, 42% on N) those are 2.06 and 31.1, and for the highest (947 cm⁻¹, 57% on C) 0.05 and 0.3. In our test, a finer set of wavevectors typically moved such a parameter by under 0.1, but by up to 0.4, and a frequency by up to 6%."]}}, "run_times": {"this_calculation": ["PBEsol single point, 58 runs: from 7 s (16 atoms, 24 k-points) to 46 s (32 atoms, 18 k-points) on 4 vCPUs (Intel Xeon), summing to 21 min.", "PBEsol relaxation (16 atoms, 24 k-points, 6 steps): 13 s on 4 vCPUs (Intel Xeon).", "The learned potential PET-OMAD, relaxation, and quasi-harmonic phonons in supercells (16-atom unit cell): 1.7 min on 4 vCPUs (Intel Xeon).", "The learned potential PET-MAD, relaxation, and quasi-harmonic phonons in supercells (16-atom unit cell): 1.9 min on 4 vCPUs (Intel Xeon).", "The learned potential PET-OMat, relaxation, and quasi-harmonic phonons in supercells (16-atom unit cell): 1.9 min on 4 vCPUs (Intel Xeon).", "Together these used 1.8 vCPU-hours."]}}